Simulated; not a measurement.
{"material": "amorphous SiO₂/largely crystalline HfO₂ with an oxide layer of 50% Ge and 50% Sr, at 3.6×10¹⁴ cations/cm²", "family": "thinner and thicker dipole layers between amorphous silica and largely crystalline hafnia", "design": {"dopant": "Sr", "codopant": "Ge", "share": 50, "cations": 4}, "added_cations_1e14_per_cm2": {"Ge": 1.81, "Sr": 1.81}, "method": "Learned potentials made this structure. NEP89 quenched the two films, and PET-MAD relaxed them, and then, with every mass set to 25 u, melted the middle of the stack at 5000 K, held it at 3200 K for 4.5 ps, cooled it to 1400 K in 9 ps and then to 100 K, and relaxed it. r²SCAN at 500 eV (PAW, Γ point, dipole correction) then relaxed it for up to 12 steps, towards 0.12 eV/Å. Atoms tagged 0 stayed where the potentials put them, and those tagged 2 moved as one body. The undoped stacks' and crystalline oxides' values were calculated beforehand in the DFT code, with the same PAW files. A threshold shift is the vacuum step of a blank, which is the same stack with a layer of HfO₂, less this stack's. The blank's layer has as many cations as this one. What HSE06 adds to the blank is taken from a blank with eight. No cell was tested for whether bonds still join the silica to the hafnia.", "check_against_measurements": "At this dose the method failed its check. With La, Al and Y, mean shifts from the blank were 0.165 V off, where predicting no shift gives 0.166, though the three came out in the measured order. From the stack with no layer, which wasn't the check's zero, they were 0.05 V off. The measured values were interpolated or scaled from other doses, and the other elements and quantities are unchecked at this one. No measured shift was compared for Ge. Measured with Sr alone, in other stacks: the most negative of five caps of unknown dose (Kirsch et al., Applied Physics Letters, 2008), whose shifts were 0.25 to 0.6 V in size (Sivasubramani et al., VLSI Symposium 2007).", "limits": "There is no silicon channel, gate metal or fixed charge, and the layer was put at the interface by hand. The potentials have no explicit long-range electrostatics. PET-MAD's energies favour large dipoles more than r²SCAN's do, so it probably exaggerates differences between layers. The slab's free faces can set its gap. The melt's height is fixed by an assumed volume for each oxide, which the added thickness mostly repeats.", "note": "This is one small glass. Its step scatters from glass to glass by 0.6 to 1.2 V, depending on the layer, so only the mean of many is a prediction. A state's shares are as the DFT code divides it among the atoms, and another division would give other shares.", "zero_of_the_shifts": "The blank only adds HfO₂ to HfO₂, which should shift nothing, yet its vacuum step lies 0.21 ± 0.05 V from that of the stack with no layer, for an unknown cause. So the zero of these shifts is unsure by about that much, and those from the blank were mostly more negative than the measured ones.", "threshold_shift_of_all_cells_V": {"mean": -0.44, "standard_error": 0.072, "cells": 128, "mean_from_the_stack_with_no_layer": -0.226}, "r2SCAN": {"vacuum_step_hafnia_less_silica_eV": -1.279, "slab_gap_eV": 4.042, "highest_filled_state_shares": {"O": 0.95, "Si": 0.04, "Hf": 0.0, "Ge": 0.0, "Sr": 0.01}, "lowest_empty_state_shares": {"O": 0.41, "Si": 0.0, "Hf": 0.59, "Ge": 0.0, "Sr": 0.0}, "threshold_shift_V": -0.381, "largest_force_left_eV_per_angstrom": 0.113, "dopants": {"Ge": {"effective_coordination_number": 3.95, "oxygen_bond_angstrom": 1.757, "share_of_its_oxygens_on_Si": 0.12, "share_of_its_oxygens_on_Hf": 0.88}, "Sr": {"effective_coordination_number": 4.82, "oxygen_bond_angstrom": 2.502, "share_of_its_oxygens_on_Si": 0.22, "share_of_its_oxygens_on_Hf": 0.78}}, "Si_O_Si_bridges": 46, "oxygens_on_one_Si": 4, "O_O_bonds": 0}, "structure_from_the_learned_potentials": {"cell_angstrom": [10.5, 10.5, 28.0], "elements": "O Si O O O O Si O O O Si O O O Si O O Si O Si O Si O O O Si O Si Si O Si Si O O O O Si O O O O O Si O O O O O Si Si Si Si O O O O O O O O Si O O Si Si Si O O Si O Si O O Hf O Hf Hf Hf Hf O Hf O Hf Hf O O Hf O Hf O Hf O Hf O O Hf O O O Hf O Hf O O O O O O O O O O Hf O O O O O O O O O O O Hf Hf Hf O Hf O O Hf O O O O Hf O Hf O Hf O O O O Ge O Sr O O O O Ge Sr", "tags": "0101000010011010010001010111010000100011110111101101010110111110100100111122112212211212121122221111122122211221212221111222122111121211122221211111111111", "positions_angstrom": [[2.121, 7.28, 5.3], [6.917, 9.015, 9.843], [10.264, 1.556, 8.035], [2.463, 1.491, 17.579], [2.691, 8.242, 7.79], [8.355, 8.876, 6.855], [4.831, 10.38, 6.184], [0.05, 10.174, 6.075], [6.036, 8.981, 13.829], [6.27, 8.581, 8.423], [0.687, 0.964, 6.812], [1.902, 9.717, 11.328], [1.316, 2.774, 10.119], [10.127, 7.461, 5.672], [1.546, 8.141, 11.36], [0.096, 8.623, 8.087], [5.405, 4.219, 6.45], [5.902, 4.97, 10.051], [1.073, 3.748, 7.64], [0.381, 2.865, 8.795], [3.674, 9.359, 5.606], [8.425, 3.571, 10.516], [3.021, 3.514, 5.777], [8.347, 8.264, 10.192], [0.8, 4.905, 5.316], [5.089, 4.575, 12.884], [6.696, 6.243, 10.683], [2.973, 0.443, 11.487], [0.868, 6.426, 5.884], [4.898, 4.479, 11.245], [1.425, 3.586, 6.065], [3.498, 0.993, 8.407], [4.831, 1.484, 5.71], [4.603, 10.494, 7.776], [7.337, 0.102, 9.876], [6.742, 6.724, 6.693], [9.913, 8.779, 6.625], [4.023, 2.496, 8.009], [3.479, 0.746, 9.977], [1.499, 6.387, 14.386], [8.823, 10.03, 12.026], [8.568, 4.749, 11.656], [6.857, 8.356, 6.937], [1.851, 4.566, 12.172], [2.528, 7.222, 12.237], [9.556, 3.644, 9.382], [6.98, 3.789, 9.784], [1.055, 6.288, 7.503], [2.345, 5.825, 13.104], [7.538, 5.959, 12.04], [1.317, 7.613, 8.393], [9.004, 8.442, 11.677], [0.813, 2.128, 5.662], [0.034, 8.056, 11.92], [2.126, 0.716, 7.554], [6.546, 0.626, 12.365], [2.502, 1.834, 12.145], [6.137, 9.443, 5.941], [8.384, 2.119, 11.24], [1.516, 7.386, 9.938], [5.62, 9.788, 12.472], [0.088, 2.713, 12.618], [5.278, 3.152, 13.608], [5.452, 5.758, 7.064], [7.806, 0.643, 11.341], [3.242, 7.932, 6.272], [4.287, 6.706, 6.457], [5.915, 8.871, 11.139], [4.372, 2.923, 6.466], [5.309, 5.519, 8.67], [1.38, 3.009, 11.788], [8.244, 7.306, 12.607], [7.494, 2.151, 18.001], [9.402, 3.37, 18.395], [2.522, 3.352, 20.678], [4.272, 4.766, 21.164], [4.279, 5.738, 17.059], [7.374, 0.247, 17.163], [4.272, 10.014, 21.178], [6.027, 5.878, 20.884], [6.071, 3.674, 18.533], [9.521, 3.349, 20.682], [0.772, 4.764, 21.164], [2.568, 8.306, 18.606], [10.321, 2.052, 17.19], [2.522, 0.626, 20.882], [9.64, 8.412, 18.49], [4.271, 8.64, 22.65], [1.692, 8.282, 15.378], [7.768, 3.391, 22.637], [0.73, 0.265, 17.082], [2.482, 4.517, 17.02], [9.523, 2.098, 22.266], [2.521, 8.6, 20.694], [4.269, 3.394, 22.635], [0.773, 10.012, 21.178], [7.705, 3.697, 15.193], [8.169, 7.148, 18.295], [4.486, 2.186, 18.891], [0.849, 5.811, 17.364], [3.559, 8.758, 14.881], [7.774, 4.764, 21.168], [0.772, 6.198, 22.695], [7.841, 4.436, 19.132], [4.273, 0.955, 22.695], [6.019, 3.354, 20.68], [6.02, 8.602, 20.695], [0.788, 4.26, 18.993], [7.498, 0.986, 15.348], [0.773, 0.954, 22.696], [0.775, 3.393, 22.635], [9.293, 9.972, 17.186], [2.523, 7.345, 22.274], [4.168, 4.634, 19.032], [7.778, 6.198, 22.698], [9.522, 0.621, 20.887], [6.024, 0.627, 20.884], [0.842, 7.103, 18.934], [3.848, 5.368, 13.554], [4.125, 9.891, 18.995], [0.774, 9.804, 19.005], [9.524, 5.876, 20.88], [9.52, 8.598, 20.693], [4.272, 6.199, 22.694], [6.176, 2.588, 15.274], [7.771, 10.012, 21.18], [6.023, 2.102, 22.265], [4.338, 7.312, 18.543], [2.665, 3.294, 18.579], [7.578, 9.606, 19.015], [5.19, 3.761, 16.644], [2.523, 2.103, 22.264], [6.241, 8.851, 16.748], [2.521, 5.878, 20.879], [6.469, 5.464, 13.161], [5.297, 0.837, 16.668], [6.332, 7.833, 18.635], [7.773, 0.953, 22.7], [9.524, 7.344, 22.274], [0.773, 8.64, 22.65], [6.024, 7.347, 22.275], [6.149, 5.764, 17.884], [7.768, 8.638, 22.651], [5.288, 6.69, 15.576], [9.672, 4.772, 17.014], [4.086, 0.772, 17.91], [2.547, 6.99, 16.874], [7.821, 5.986, 15.919], [4.108, 10.31, 12.447], [2.369, 9.475, 17.04], [10.491, 7.559, 16.595], [0.736, 10.078, 15.216], [5.198, 8.406, 15.26], [9.555, 2.148, 14.555]]}, "structure_after_r2SCAN": {"cell_angstrom": [10.5, 10.5, 28.0], "elements": "O Si O O O O Si O O O Si O O O Si O O Si O Si O Si O O O Si O Si Si O Si Si O O O O Si O O O O O Si O O O O O Si Si Si Si O O O O O O O O Si O O Si Si Si O O Si O Si O O Hf O Hf Hf Hf Hf O Hf O Hf Hf O O Hf O Hf O Hf O Hf O O Hf O O O Hf O Hf O O O O O O O O O O Hf O O O O O O O O O O O Hf Hf Hf O Hf O O Hf O O O O Hf O Hf O Hf O O O O Ge O Sr O O O O Ge Sr", "tags": "0101000010011010010001010111010000100011110111101101010110111110100100111122112212211212121122221111122122211221212221111222122111121211122221211111111111", "positions_angstrom": [[2.121, 7.28, 5.3], [6.877, 9.055, 9.822], [10.264, 1.556, 8.035], [2.512, 1.111, 17.213], [2.691, 8.242, 7.79], [8.355, 8.876, 6.855], [4.831, 10.38, 6.184], [0.05, 10.174, 6.075], [6.074, 8.857, 13.669], [6.27, 8.581, 8.423], [0.687, 0.964, 6.812], [1.88, 9.623, 11.309], [1.417, 2.665, 10.009], [10.127, 7.461, 5.672], [1.446, 8.076, 11.378], [0.096, 8.623, 8.087], [5.405, 4.219, 6.45], [5.924, 4.97, 10.022], [1.073, 3.748, 7.64], [0.381, 2.865, 8.795], [3.674, 9.359, 5.606], [8.455, 3.588, 10.58], [3.021, 3.514, 5.777], [8.292, 8.31, 10.201], [0.8, 4.905, 5.316], [5.059, 4.472, 12.768], [6.677, 6.261, 10.666], [2.934, 0.359, 11.466], [0.868, 6.426, 5.884], [4.86, 4.472, 11.139], [1.425, 3.586, 6.065], [3.498, 0.993, 8.407], [4.831, 1.484, 5.71], [4.603, 10.494, 7.776], [7.282, 0.145, 9.87], [6.742, 6.724, 6.693], [9.913, 8.779, 6.625], [4.023, 2.496, 8.009], [3.468, 0.689, 9.973], [1.377, 5.851, 14.398], [8.723, 10.069, 12.05], [8.612, 4.819, 11.651], [6.857, 8.356, 6.937], [1.876, 4.448, 11.983], [2.239, 7.148, 12.451], [9.609, 3.621, 9.47], [7.047, 3.832, 9.779], [1.055, 6.288, 7.503], [2.262, 5.58, 13.066], [7.508, 5.959, 12.012], [1.317, 7.613, 8.393], [8.902, 8.475, 11.698], [0.813, 2.128, 5.662], [-0.073, 8.082, 11.889], [2.126, 0.716, 7.554], [6.418, 0.617, 12.352], [2.407, 1.719, 12.141], [6.137, 9.443, 5.941], [8.24, 2.158, 11.323], [1.509, 7.337, 9.951], [5.546, 9.728, 12.419], [-0.009, 2.704, 12.351], [5.216, 2.999, 13.351], [5.452, 5.758, 7.064], [7.694, 0.674, 11.348], [3.242, 7.932, 6.272], [4.287, 6.706, 6.457], [5.814, 8.89, 11.046], [4.372, 2.923, 6.466], [5.309, 5.519, 8.67], [1.369, 2.908, 11.651], [8.162, 7.317, 12.614], [7.554, 1.769, 17.615], [9.512, 3.044, 17.983], [2.606, 2.926, 20.27], [4.356, 4.34, 20.756], [4.355, 5.368, 16.698], [7.445, -0.124, 16.809], [4.356, 9.587, 20.769], [6.11, 5.452, 20.476], [6.155, 3.271, 18.133], [9.605, 2.922, 20.274], [0.856, 4.337, 20.756], [2.633, 7.907, 18.194], [10.39, 1.697, 16.79], [2.606, 0.2, 20.473], [9.718, 8.012, 18.076], [4.355, 8.213, 22.241], [1.744, 8.008, 14.982], [7.852, 2.965, 22.229], [0.775, -0.092, 16.715], [2.586, 4.142, 16.587], [9.607, 1.671, 21.858], [2.605, 8.174, 20.286], [4.352, 2.968, 22.227], [0.857, 9.586, 20.769], [7.762, 3.254, 14.779], [8.251, 6.76, 17.831], [4.558, 1.805, 18.477], [0.95, 5.464, 16.772], [3.634, 8.394, 14.538], [7.858, 4.338, 20.759], [0.856, 5.772, 22.287], [7.935, 4.048, 18.724], [4.357, 0.529, 22.286], [6.103, 2.928, 20.272], [6.104, 8.175, 20.286], [0.874, 3.88, 18.558], [7.587, 0.581, 15.007], [0.857, 0.528, 22.288], [0.859, 2.966, 22.227], [9.36, 9.626, 16.818], [2.606, 6.919, 21.865], [4.234, 4.235, 18.626], [7.862, 5.772, 22.29], [9.606, 0.195, 20.478], [6.108, 0.2, 20.476], [0.922, 6.679, 18.446], [3.808, 5.249, 13.456], [4.183, 9.511, 18.579], [0.851, 9.4, 18.611], [9.607, 5.45, 20.472], [9.604, 8.171, 20.285], [4.356, 5.773, 22.285], [6.218, 2.182, 14.862], [7.855, 9.585, 20.771], [6.106, 1.676, 21.857], [4.415, 6.917, 18.195], [2.726, 2.929, 18.162], [7.682, 9.186, 18.647], [5.306, 3.388, 16.241], [2.607, 1.676, 21.855], [6.271, 8.539, 16.48], [2.605, 5.452, 20.471], [6.448, 5.345, 13.08], [5.323, 0.469, 16.227], [6.413, 7.414, 18.271], [7.856, 0.526, 22.291], [9.608, 6.918, 21.865], [0.856, 8.213, 22.241], [6.108, 6.921, 21.867], [6.221, 5.361, 17.535], [7.852, 8.212, 22.243], [5.405, 6.4, 15.302], [9.757, 4.412, 16.564], [4.144, 0.4, 17.504], [2.685, 6.664, 16.469], [7.838, 5.54, 15.538], [4.039, 10.242, 12.462], [2.402, 9.114, 16.636], [10.589, 7.307, 16.186], [0.797, 9.802, 14.81], [5.25, 8.109, 15.022], [9.63, 1.704, 14.238]]}, "run_times": ["melt and quench of 2 cells with the learned potential PET-MAD, 64 runs (154 atoms): 1,842 to 5,367 s each on 4 vCPUs (AMD EPYC, Intel Xeon).", "r²SCAN relaxation, 128 runs (154 atoms): 109 to 813 s each on 16 vCPUs (AMD EPYC, Intel Xeon).", "HSE06 single point, 4 runs (154 atoms): 447 to 645 s each on 16 vCPUs (AMD EPYC)."]}